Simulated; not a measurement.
{"formula": "OsP4", "space_group": "P2_1/c", "property": "orbital make-up of the electronic states", "method": {"name": "r²SCAN, with Löwdin's projections of the states", "program": "our DFT code", "known_error": "In our tests on 61 crystals, our DFT code and VASP agreed within 0.05 eV on a centre and 1 point on a share nine times in ten, but another choice of orbitals often changes a share by 10 to 60% of itself, and typically moves a centre by 0.1 eV, or by 0.3 for an early metal's d and 0.7 for a metal's p."}, "notes": ["Our DFT code projects the states on free atoms' orbitals, made orthogonal by Löwdin's method, and our own script averages over energy, so counts and shares are approximate.", "A shell's centre is the mean energy of the middle 80% of its filled states, over all its element's atoms, and its marks are the means around their 10% and 90% points. Its count includes its share of the bonds, so a formally empty shell has one too.", "Energies are from the valence-band top, and states are counted down to −12 eV, or −17 for P 3p. A shell may have gaps between its marks, so its centre is a mean and needn't be a level. Weight in a distant band can pull a mark far out, and the centre too.", "The shares of the highest filled and the lowest empty state are means over any states that are degenerate with them. Those within 0.3 eV can differ, since a flatter band nearby can outweigh that state.", "The rest of the states lies in shells that aren't named, such as most elements' outer s, or in no orbital, as between the atoms. Most metals' empty p shells aren't projected on, so their neighbours' counts and shares take in part of that weight.", "These states are calculated without spin–orbit coupling, which would split Os 5d."], "caution": "The crystal's structure or ground state is in some doubt; see the notes after the results.", "values": {"filled_shells": {"Os 5d": {"electrons_per_atom": 7.2, "centre_eV": -2.53, "lower_mark_eV": -6.0, "upper_mark_eV": -0.7}, "P 3p": {"electrons_per_atom": 3.4, "centre_eV": -4.75, "lower_mark_eV": -10.3, "upper_mark_eV": -1.5}}, "shares_within_0.3_eV_of_the_valence_band_top_percent": {"P 3p": 51, "Os 5d": 39, "the rest": 10}, "shares_within_0.3_eV_of_the_conduction_band_bottom_percent": {"P 3p": 72, "Os 5d": 6, "the rest": 22}, "shares_of_the_highest_filled_state_percent": {"P 3p": 56, "Os 5d": 35, "the rest": 10}, "shares_of_the_lowest_empty_state_percent": {"P 3p": 77, "the rest": 23}}, "structure": {"cell": {"a": 4.708, "b": 4.694, "c": 7.122, "beta": 99.64}, "sites": [["Os", "2a", 0, 0, 0], ["P", "4e", 0.2162, 0.19, 0.7486], ["P", "4e", 0.378, 0.6516, 0.0891]], "relaxed_in": "r²SCAN", "starting_structure": "a calculated one from the Materials Project"}, "ground_state": {"method": "r²SCAN", "program": "our DFT code", "energy_above_hull_meV_per_atom": 17, "magnetic_order": "none"}, "notes_on_the_results": {"notes": ["The remaining notes are on the crystal's structure and ground state.", "The crystal lies 17 meV per atom above another structure of this formula, one from the Materials Project in space group P-1.", "At its size, the gap in r²SCAN is typically 20 to 40% too narrow, by our tests, and can be under half the real one."]}, "run_times": {"this_property": ["Our DFT code, r²SCAN single point with density of states (10 atoms, 168 k-points, 1,152-point k-mesh for the density of states): 25 s on 16 vCPUs (AMD EPYC)."]}}